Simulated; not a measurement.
{"formula": "Ni2Rh7", "space_group": "P-31m", "property": "orbital make-up of the electronic states", "method": {"name": "r²SCAN, with Löwdin's projections of the states", "program": "our DFT code", "known_error": "In our tests on 61 crystals, our DFT code and VASP agreed within 0.05 eV on a centre and 1 point on a share nine times in ten, but another choice of orbitals often changes a share by 10 to 60% of itself, and typically moves a centre by 0.1 eV, or by 0.3 for an early metal's d and 0.7 for a metal's p."}, "notes": ["Our DFT code projects the states on free atoms' orbitals, made orthogonal by Löwdin's method, and our own script averages over energy, so counts and shares are approximate.", "A shell's centre is the mean energy of the middle 80% of its filled states, over all its element's atoms, and its marks are the means around their 10% and 90% points. Its count includes its share of the bonds, so a formally empty shell has one too.", "Energies are from the Fermi level, and states are counted down to −12 eV. A shell may have gaps between its marks, so its centre is a mean and needn't be a level. Weight in a distant band can pull a mark far out, and the centre too.", "Densities of states are of both spins, and are converged to about 5%, except beside narrow peaks and in dips. Those at the Fermi level are averaged over about 0.1 eV, so beside a steep edge they take in its tail.", "The rest of the states lies in shells that aren't named, such as most elements' outer s, or in no orbital, as between the atoms. Most metals' empty p shells aren't projected on, so their neighbours' counts and shares take in part of that weight.", "The remaining notes are on the crystal's structure and ground state.", "r²SCAN can give a metal moments that are too large, or that the real one lacks, and can choose the wrong order."], "caution": "The crystal's structure or ground state is in some doubt; see the notes after the results.", "values": {"filled_shells": {"Ni 3d": {"electrons_per_atom": 8.7, "centre_eV": -2.26, "lower_mark_eV": -4.3, "upper_mark_eV": -0.7}, "Rh 4d": {"electrons_per_atom": 8.2, "centre_eV": -3.09, "lower_mark_eV": -5.5, "upper_mark_eV": -0.7}}, "states_at_the_fermi_level_per_eV_per_atom": 1.21, "mean_states_per_eV_per_atom_in_ranges_from_the_fermi_level": {"−1.5 to 0 eV": 1.44, "−0.3 to 0 eV": 1.15, "0 to 0.3 eV": 1.24, "0 to 1.5 eV": 0.95}, "shares_at_the_fermi_level_percent": {"Rh 4d": 78, "Ni 3d": 17, "the rest": 5}, "states_at_the_fermi_level_per_eV_per_atom_of_its_element": {"Ni 3d": 0.95, "Rh 4d": 1.2}}, "structure": {"cell": {"a": 4.605, "c": 6.469}, "sites": [["Ni", "2c", "1/3", "2/3", 0], ["Rh", "1a", 0, 0, 0], ["Rh", "6k", 0.3335, 0, 0.3275]], "relaxed_in": "r²SCAN", "starting_structure": "a calculated one from the Alexandria database"}, "ground_state": {"method": "r²SCAN", "program": "our DFT code", "energy_above_hull_meV_per_atom": 37, "magnetic_order": "antiferromagnetic"}, "notes_on_the_results": {"notes": ["Within 1.5 eV of the Fermi level the density of states, per eV and atom and averaged over about 0.1 eV, is highest (1.69) at −1.10 eV. Within 1.5 eV of the Fermi level it is lowest (0.23) at the upper end of that range.", "The remaining notes are on the crystal's structure and ground state.", "The ground state leaves out spin–orbit coupling, which is strong on Rh, and can change or remove the moments, and with them the order and any gap."]}, "run_times": {"this_property": ["Our DFT code, r²SCAN single point with density of states (18 atoms, 243 k-points, 1,445-point k-mesh for the density of states, spin-polarised): 51 s on 16 vCPUs (AMD EPYC)."]}}